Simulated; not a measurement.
{"material": "amorphous Ga₃₀Se₇₀", "nominal_atomic_percent": {"Ga": 30.0, "Se": 70.0}, "how_its_cells_were_made": "A learned potential (a NEP) cooled 6 melts of about 100 atoms (starting temperature 1200 K) at 0.7 K/ps, under 0.3 GPa, and another, PET-MAD, annealed them. VASP, in r²SCAN+rVV10 without spin, then relaxed each glass's atoms and volume at 0 K. The melts were cooled under a load, which was chosen to bring six trial glasses near their measured densities. So fast a quench leaves more disorder than a real glass has, and the composition may really crystallise or unmix.", "cell": "Number 1 of 6. One cell's values scatter about the glass's.", "atoms_in_the_cell": {"Ga": 30, "Se": 70}, "structure": {"method": "A learned potential's quench, last relaxed in r²SCAN+rVV10 by our DFT code.", "cubic_cell_side_angstrom": 13.98, "positions_angstrom": {"Ga": [[9.49, 0.25, 5.33], [3.13, 5.1, 3.73], [11.03, 9.89, 9.74], [3.03, 11.76, 10.87], [4.42, 7.96, 5.23], [6.77, 13.4, 3.72], [0.43, 12.81, 2.83], [5.88, 1.3, 5.92], [8.27, 13.75, 13.2], [3.84, 0.23, 9.04], [13.14, 0.22, 5.58], [9.03, 10.12, 12.67], [7.04, 9.74, 3.78], [8.64, 3.91, 6.77], [2.74, 8.11, 12.79], [1.85, 5.68, 0.59], [9.82, 12.76, 10.14], [9.56, 11.62, 2.18], [6.25, 12.02, 10.76], [0.09, 8.97, 10.47], [4.98, 4.84, 7.13], [11.96, 6.6, 8.56], [4.55, 0.81, 12.4], [11.27, 7.52, 12.37], [2.16, 2.53, 6.49], [0.09, 3.01, 3.33], [1.15, 1.25, 11.85], [12.29, 5.06, 0.84], [4.87, 7.67, 1.63], [0.18, 5.1, 11.24]], "Se": [[4.66, 12.26, 12.6], [2.35, 5.69, 12.2], [1.17, 12.68, 5.19], [4.73, 11.88, 8.94], [5.18, 5.6, 4.84], [6.22, 6.46, 8.45], [1.37, 6.77, 3.87], [5.74, 1.58, 3.61], [11.66, 11.64, 1.02], [8.93, 10.87, 8.74], [2.39, 2.81, 4.02], [11.27, 12.88, 6.18], [9.35, 4.34, 9.01], [1.68, 13.55, 9.99], [10.93, 11.29, 11.77], [7.79, 13.86, 10.79], [3.32, 8.75, 3.17], [11.4, 0.43, 9.58], [12.96, 0.84, 3.15], [10.54, 1.86, 11.28], [13.19, 8.94, 12.73], [6.85, 5.96, 12.06], [10.69, 3.52, 1.69], [9.79, 2.61, 5.17], [12.93, 10.95, 2.87], [6.33, 0.95, 0.18], [13.91, 1.89, 7.05], [6.19, 9.3, 6.02], [11.63, 4.24, 8.5], [4.04, 5.28, 1.48], [2.71, 7.83, 6.96], [9.18, 5.13, 2.4], [7.12, 3.17, 0.4], [9.39, 8.06, 13.71], [2.76, 4.41, 7.81], [5.17, 5.77, 10.44], [12.22, 7.19, 1.93], [1.17, 8.04, 0.75], [9.03, 13.9, 2.84], [0.24, 6.76, 9.41], [10.39, 0.81, 13.39], [0.45, 10.51, 5.71], [10.61, 6.6, 3.55], [2.77, 1.84, 13.48], [3.64, 0.57, 6.68], [7.97, 3.9, 12.31], [9.15, 7.82, 6.86], [6.49, 2.97, 7.5], [7.37, 13.33, 6.19], [7.58, 9.94, 10.52], [11.97, 5.21, 12.41], [2.49, 10.14, 6.93], [4.91, 8.62, 13.43], [5.01, 1.8, 10.31], [0.26, 2.91, 10.37], [8.3, 6.06, 5.58], [2.31, 12.8, 1.4], [7.87, 11.55, 0.24], [0.37, 3.79, 0.99], [13.11, 10.44, 8.87], [13.55, 13.8, 12.97], [5.6, 11.51, 2.96], [1.06, 12.09, 13.52], [12.52, 4.29, 4.73], [11.49, 7.77, 6.51], [2.47, 9.39, 10.71], [10.34, 7.62, 10.1], [0.16, 5.67, 5.68], [7.07, 7.79, 2.39], [9.37, 10.18, 4.01]]}}, "density": {"method": "The volume that VASP's r²SCAN+rVV10 gave after the learned potential's quench.", "known_error": "It was about 4% under the measured density in 32 chalcogenide glasses and films.", "g_per_cm3": 4.63}, "thermal_conductivity": {"method": "Calculated by the harmonic theory of Allen and Feldman, in r²SCAN+rVV10 without spin, by our plane-wave PAW DFT code. That relaxed the cell's atoms again at its volume, to 0.003 eV/Å, and found its force constants by perturbation theory, at 420 eV and Γ. They were interpolated to 4×4×4 wavevectors. The long-ranged forces of the Born charges are left out in this cell, where the filled and empty levels at that k-point, which may be a defect's, lie within 0.5 eV, and the levels there are smeared by 0.05 eV. A mode's diffusivity sums its couplings to the others by the heat flux, and we gave that sum's delta function a Gaussian's standard deviation of 0.41 meV, which is four spacings of the lower half of the modes. The modes have Bose–Einstein statistics, and the structure is frozen at every temperature. Anharmonicity, the long free paths of sound waves, any electrons' heat and a film's interfaces are left out.", "known_error": "It usually reads low, and it failed its check on changes. For about 35 chalcogenide glasses and films at room temperature, it gave a median of about 0.75 of the measured value, and 0.6 to 1.15 for eight in ten. Most bulk selenides read about 0.7, as did Ge₂Sb₂Te₅, the best-measured film, while one laboratory's films and two Te-rich glasses mostly read high. It followed the changes among bulk Ge–Ga–Se glasses, but among like tellurides it did worse than assuming none. Other temperatures are unchecked, and many such glasses soften or crystallise below 600 K.", "at_300_k_w_per_m_k": 0.171, "along_x_y_and_z_at_300_k_w_per_m_k": [0.193, 0.165, 0.154], "by_temperature_w_per_m_k": {"100 K": 0.151, "150 K": 0.162, "200 K": 0.167, "250 K": 0.17, "300 K": 0.171, "400 K": 0.172, "500 K": 0.173, "600 K": 0.173}}, "run_times": ["r²SCAN+rVV10 relaxation, perturbation theory and Allen–Feldman sums in our DFT code (100 atoms): 3,545 s on 16 vCPUs (AMD EPYC)."]}